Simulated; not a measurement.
{"formula": "SrAl2H8", "space_group": "C2/m", "property": "orbital make-up of the electronic states", "method": {"name": "r²SCAN, with Löwdin's projections of the states", "program": "our DFT code", "known_error": "In our tests on 61 crystals, our DFT code and VASP agreed within 0.05 eV on a centre and 1 point on a share nine times in ten, but another choice of orbitals often changes a share by 10 to 60% of itself, and typically moves a centre by 0.1 eV, or by 0.3 for an early metal's d and 0.7 for a metal's p."}, "notes": ["Our DFT code projects the states on free atoms' orbitals, made orthogonal by Löwdin's method, and our own script averages over energy, so counts and shares are approximate.", "A shell's centre is the mean energy of the middle 80% of its filled states, over all its element's atoms, and its marks are the means around their 10% and 90% points. Its count includes its share of the bonds, so a formally empty shell has one too.", "Energies are from the valence-band top, and states are counted down to −12 eV, or −17 for Al 3p. A shell may have gaps between its marks, so its centre is a mean and needn't be a level. Weight in a distant band can pull a mark far out, and the centre too.", "The shares of the highest filled and the lowest empty state are means over any states that are degenerate with them. Those within 0.3 eV can differ, since a flatter band nearby can outweigh that state.", "The rest of the states lies in shells that aren't named, such as most elements' outer s, or in no orbital, as between the atoms. Most metals' empty p shells aren't projected on, so their neighbours' counts and shares take in part of that weight.", "The empty d shell of Sr is projected on for the shares, and not for the counts.", "The d shell of Sr is wide enough to take in part of the neighbours' states, so its weight in the filled states can be too high.", "The remaining notes are on the crystal's structure and ground state.", "The gap in r²SCAN is typically 20 to 30% too narrow, by our tests."], "values": {"filled_shells": {"Al 3p": {"electrons_per_atom": 1.8, "centre_eV": -1.61, "lower_mark_eV": -3.6, "upper_mark_eV": -0.4}, "H 1s": {"electrons_per_atom": 1.3, "centre_eV": -1.89, "lower_mark_eV": -4.9, "upper_mark_eV": -0.4}}, "shares_within_0.3_eV_of_the_valence_band_top_percent": {"H 1s": 72, "Al 3p": 23, "Sr 4d": 3, "the rest": 2}, "shares_within_0.3_eV_of_the_conduction_band_bottom_percent": {"Sr 4d": 59, "Al 3p": 31, "H 1s": 7, "the rest": 3}, "shares_of_the_highest_filled_state_percent": {"H 1s": 76, "Al 3p": 21, "Sr 4d": 1, "the rest": 2}, "shares_of_the_lowest_empty_state_percent": {"Sr 4d": 60, "Al 3p": 32, "H 1s": 5, "the rest": 2}}, "structure": {"cell": {"a": 12.306, "b": 4.904, "c": 4.646, "beta": 110.81}, "sites": [["Sr", "2a", 0, 0, 0], ["Al", "4i", 0.3447, 0, 0.3992], ["H", "4i", 0.2062, 0, 0.322], ["H", "4i", 0.4123, 0, 0.7727], ["H", "8j", 0.1124, 0.2302, 0.7259]], "relaxed_in": "r²SCAN", "starting_structure": "a calculated one, made by putting other elements into a structure from the Materials Project or the Crystallography Open Database and relaxing it with the learned potential PET-OMat"}, "ground_state": {"method": "r²SCAN", "program": "our DFT code", "energy_above_hull_meV_per_atom": 41, "magnetic_order": "none"}, "run_times": {"this_property": ["Our DFT code, r²SCAN single point with density of states, 2 runs (11 atoms, 6×6×6 k-mesh, 1,872-point k-mesh for the density of states): 11 s each on 16 vCPUs (Intel Xeon).", "Of these, the runs added for the analysis of the shells (methods run: r²SCAN) used 2.9 vCPU-minutes.", "Of these, the runs added for the analysis of the band edges (methods run: r²SCAN) used 2.9 vCPU-minutes.", "A calculation may also rest on runs that weren't added for it."]}}